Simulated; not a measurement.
{"formula": "SrCaF4", "space_group": "R-3m", "property": "point defect", "of": {"defect": "interstitial Ca"}, "method": {"name": "HSE06 supercell at one k-point, with the atoms held where r²SCAN left them after a search in PBEsol, and corrected for its size", "program": "VASP 6.6.1, with our DFT code for the band gap and the permittivities, and pydefect 0.10.1 for the correction"}, "notes": ["Charges from +2 to 0 were calculated, in a supercell of 66 atoms whose images lie 10.5 Å apart. There, at one mean-value k-point, away from Γ, VASP relaxed five defect structures with PBEsol, and then, with r²SCAN, the best at each charge that the defect held. A relaxation stops, often at its first step in the second functional, once it is predicted to gain under 4 meV more in the first or 8 meV in the second, and that gain is counted. One that runs out of steps may have up to 50 meV left. The size correction (after Kumagai and Oba) uses a static permittivity of 6.8 to 7.6 by axis.", "Each charge's spin was chosen at a k-point that splits degenerate levels, and in PBEsol unless another came close there, so a higher one may be the true one. Only its likeliest places were calculated, so a lower one may have been missed. Only the nearest neighbours are listed, so longer bonds may be left out.", "The remaining notes are on the crystal's structure and ground state.", "The gap of a halide in r²SCAN is typically 25 to 35% too narrow, by our tests."], "caution": "Some of these results are doubtful; see the notes after them.", "structure": {"cell": {"a": 3.979, "c": 19.408}, "sites": [["Sr", "3a", 0, 0, 0], ["Ca", "3b", 0, 0, 0.5], ["F", "6c", 0, 0, 0.1292], ["F", "6c", 0, 0, 0.3794]], "relaxed_in": "r²SCAN", "starting_structure": "a calculated one from the Alexandria database"}, "values": {"host_band_gap_eV": 9.04, "stable_charges": [2, 1, 0], "further_charges_may_be_stable": true, "transition_levels": [{"charges": "+2/+1", "above_valence_band_eV": 8.35, "below_conduction_band_eV": 0.69}, {"charges": "+1/0", "above_valence_band_eV": 8.58, "below_conduction_band_eV": 0.46}]}, "ground_state": {"method": "r²SCAN", "program": "our DFT code", "energy_above_hull_meV_per_atom": 15, "magnetic_order": "none"}, "notes_on_the_results": {"notes": ["VASP then ran HSE06 on three of the defect's structures and on the perfect cell, with the atoms held. Those are the states that were stable in r²SCAN or might become so, and the hybrid hasn't tested any other charge. The valence-band top is the perfect cell's highest level, moved by r²SCAN's step from its k-point to the true top, and the gap of 9.0 eV is HSE06's by our DFT code.", "As the Fermi level rises through the gap, the defect's charge goes from +2 to +1, then 0. (+2/+1) lies 8.35 eV above the valence-band top and 0.69 eV below the conduction-band bottom. (+1/0) lies 8.58 eV above the valence-band top and 0.46 eV below the conduction-band bottom. No negative state was found to be stable in the gap.", "Counting from the valence-band top, the study from r²SCAN's energies, in the same gap, has (+2/+1) at 8.06 eV; (+1/0) at 8.46 eV.", "At a charge of +2, it has 8 F at 2.23 to 2.41 Å. At a charge of +1, with one unpaired electron and 55% of the atoms' spin on one Ca, it has 8 F at 2.29 to 2.45 Å. At a charge of 0, with two unpaired electrons and 38% of the atoms' spin on one Ca, it has 8 F at 2.30 to 2.46 Å.", "No run was made at a negative charge, since the search stops where PBEsol shows no level of the defect's own for more electrons, so such a state isn't ruled out.", "The charge +1 is stable by only 0.12 eV, which is within this method's error, so it may not be stable at all. HSE06 often makes so wide a gap too narrow, by a few tenths of an eV or, in the widest, by over 2 eV, so levels may lie further from one edge or both than is given, and one just inside the true gap may be missed.", "Another form of this crystal is 1 meV per atom lower, so this one may be unstable to a distortion that this supercell can't hold."], "on_the_method": {"known_error": "This sort of defect wasn't checked systematically, but donors' levels deeper than 0.1 eV were 0.3 eV from measured ones on average, and anion vacancies' 0.5 eV."}}, "run_times": {"this_property": ["Our DFT code, r²SCAN single point (6 atoms, 108 k-points): 5 s on 4 vCPUs (Intel Xeon).", "Our DFT code, HSE06 single point with band energies (6 atoms, 64 k-points, bands at 1 k-point): 9 s on 16 vCPUs (AMD EPYC).", "Our DFT code, r²SCAN single point with band energies (6 atoms, 256 k-points, bands at 4 k-points): 8 s on 4 vCPUs (Intel Xeon).", "Our DFT code, r²SCAN DFPT Γ-point phonons, permittivity and Born charges with their ground state (6 atoms, 108 k-points, further k-points of its own for the field's response): 30 s on 4 vCPUs (Intel Xeon).", "pydefect, finite-size charge corrections, 7 runs: 1 to 3 s each on 4 vCPUs (AMD EPYC), summing to 17 s.", "Its runs, timed or not, include those on the perfect crystal, and the semilocal search for the defect's structures."]}}